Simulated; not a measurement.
{"series": "Ions by the loss of C4H6 from M(C4H6)(CO)2, in the gas", "what_changes": "the central atom, M", "about": "These values are gathered from the members' own records, and the series may have further members that aren't given here. A pair of members is compared in the methods that have both. The methods disagree on it if two put it in opposite orders, each by more than any stated margin, and it's otherwise too close to tell if one is within that margin. Signs are counted likewise. A percentage is null where the mean size is within the margin. Agreement between methods doesn't show that they're right.", "quantities": [{"quantity": "the threshold at 0 K of dissociative ionisation, in eV", "methods_and_checks": ["A threshold is the least energy that an electron has to bring for the parts at rest, with no barrier or resonance calculated, and a negative one means that the step gives out energy. Single points in PySCF, in a triple-zeta basis with diffuse functions (quadruple zeta for CCSD(T)), on ωB97X-D3(BJ) structures, with a shared spin–orbit shift and, unless the value is vertical, zero-point energy. A member may never have been made. Each ion has the lowest form that any start reached. Other isomers weren't searched for, and may lie lower. The check that follows covers only the members that are marked as within it. On 16 measured thresholds of dissociative ionisation (of halomethanes, three hydrides and three carbonyls), ωB97M-V is off by a mean of 0.25 eV (2.1%), which passes the limit of 3% that was set beforehand, as do its trends."], "members": [{"member": "e⁻ + Mo(C4H6)(CO)2 → Mo(CO)2⁺ + 1,3-C4H6 + 2 e⁻", "note": "ωB97M-V is 0.35 eV from CCSD(T) for this value, so the main value is unsure. CCSD(T) is unsure, since its triples move it by 1.18 eV for this value.", "ωB97M-V": 9.59, "PBE0-D3(BJ)": 10.11, "r²SCAN-D4": 10.33, "B2GP-PLYP-D3(BJ)": 10.38, "CCSD(T)": 9.94}, {"member": "e⁻ + Fe(C4H6)(CO)2 → Fe(CO)2⁺ + 1,3-C4H6 + 2 e⁻", "note": "The methods disagree on the spin of Fe(C4H6)(CO)2: the singlet is lower in r²SCAN-D4 and B2GP-PLYP-D3(BJ), by up to 0.87 eV. The relaxed Fe(C4H6)(CO)2 is taken as the triplet in every method. In the reference determinant of B2GP-PLYP-D3(BJ), Fe(C4H6)(CO)2 is a mixture of spins (⟨S²⟩ is 2.71, against 2.00 for a pure triplet), which makes B2GP-PLYP-D3(BJ) less sure.", "ωB97M-V": 8.22, "PBE0-D3(BJ)": 8.45, "r²SCAN-D4": 9.27, "B2GP-PLYP-D3(BJ)": 8.32}, {"member": "e⁻ + Ru(C4H6)(CO)2 → Ru(CO)2⁺ + 1,3-C4H6 + 2 e⁻", "ωB97M-V": 9.9, "PBE0-D3(BJ)": 10.17, "r²SCAN-D4": 10.38, "B2GP-PLYP-D3(BJ)": 10.61}], "agreement": {"margin": 0.05, "all methods": {"on_each_member's_sign": {"agree": 3, "disagree": 0}, "on_each_pair's_order": {"agree": 2, "disagree": 0, "too_close_to_tell": 1}}, "PBE0-D3(BJ) against ωB97M-V": {"on_each_member's_sign": {"agree": 3, "disagree": 0}, "on_each_pair's_order": {"agree": 3, "disagree": 0}, "mean_difference": 0.34, "mean_absolute_difference_as_percent_of_the_mean_size": 3.7, "mean_absolute_difference_in_changes_between_members_as_percent_of_their_mean_size": 17.3}, "r²SCAN-D4 against ωB97M-V": {"on_each_member's_sign": {"agree": 3, "disagree": 0}, "on_each_pair's_order": {"agree": 2, "disagree": 0, "too_close_to_tell": 1}, "mean_difference": 0.757, "mean_absolute_difference_as_percent_of_the_mean_size": 8.2, "mean_absolute_difference_in_changes_between_members_as_percent_of_their_mean_size": 33.9}, "B2GP-PLYP-D3(BJ) against ωB97M-V": {"on_each_member's_sign": {"agree": 3, "disagree": 0}, "on_each_pair's_order": {"agree": 3, "disagree": 0}, "mean_difference": 0.533, "mean_absolute_difference_as_percent_of_the_mean_size": 5.8, "mean_absolute_difference_in_changes_between_members_as_percent_of_their_mean_size": 41.1}}}, {"quantity": "the threshold at 0 K of dissociative attachment, with the electron on what remains, in eV", "methods_and_checks": ["A threshold is the least energy that an electron has to bring for the parts at rest, with no barrier or resonance calculated, and a negative one means that the step gives out energy. Single points in PySCF, in a triple-zeta basis with diffuse functions (quadruple zeta for CCSD(T)), on ωB97X-D3(BJ) structures, with a shared spin–orbit shift and, unless the value is vertical, zero-point energy. A member may never have been made. Each ion has the lowest form that any start reached. Other isomers weren't searched for, and may lie lower. Thresholds of attachment aren't checked against measurements."], "members": [{"member": "e⁻ + Mo(C4H6)(CO)2 → Mo(CO)2⁻ + 1,3-C4H6", "ωB97M-V": 1.88, "PBE0-D3(BJ)": 1.76, "r²SCAN-D4": 1.62, "B2GP-PLYP-D3(BJ)": 1.91, "CCSD(T)": 1.67}, {"member": "e⁻ + Fe(C4H6)(CO)2 → Fe(CO)2⁻ + 1,3-C4H6", "note": "The methods disagree on the spin of Fe(C4H6)(CO)2: the singlet is lower in r²SCAN-D4 and B2GP-PLYP-D3(BJ), by up to 0.87 eV. The relaxed Fe(C4H6)(CO)2 is taken as the triplet in every method. The methods disagree on the spin of Fe(CO)2⁻: the quartet is lower in r²SCAN-D4, by up to 0.31 eV. The relaxed Fe(CO)2⁻ is taken as the doublet in every method. Its own record has more doubts.", "ωB97M-V": 1.07, "PBE0-D3(BJ)": 1.02, "r²SCAN-D4": 1.41, "B2GP-PLYP-D3(BJ)": 1.34}, {"member": "e⁻ + Ru(C4H6)(CO)2 → Ru(CO)2⁻ + 1,3-C4H6", "ωB97M-V": 1.51, "PBE0-D3(BJ)": 1.35, "r²SCAN-D4": 1.28, "B2GP-PLYP-D3(BJ)": 1.41}], "agreement": {"margin": 0.05, "all methods": {"on_each_member's_sign": {"agree": 3, "disagree": 0}, "on_each_pair's_order": {"agree": 2, "disagree": 1}}, "PBE0-D3(BJ) against ωB97M-V": {"on_each_member's_sign": {"agree": 3, "disagree": 0}, "on_each_pair's_order": {"agree": 3, "disagree": 0}, "mean_difference": -0.11, "mean_absolute_difference_as_percent_of_the_mean_size": 7.4, "mean_absolute_difference_in_changes_between_members_as_percent_of_their_mean_size": 13.6}, "r²SCAN-D4 against ωB97M-V": {"on_each_member's_sign": {"agree": 3, "disagree": 0}, "on_each_pair's_order": {"agree": 2, "disagree": 1}, "mean_difference": -0.05, "mean_absolute_difference_as_percent_of_the_mean_size": 18.6, "mean_absolute_difference_in_changes_between_members_as_percent_of_their_mean_size": 74.1}, "B2GP-PLYP-D3(BJ) against ωB97M-V": {"on_each_member's_sign": {"agree": 3, "disagree": 0}, "on_each_pair's_order": {"agree": 3, "disagree": 0}, "mean_difference": 0.0667, "mean_absolute_difference_as_percent_of_the_mean_size": 9.0, "mean_absolute_difference_in_changes_between_members_as_percent_of_their_mean_size": 45.7}}}]}